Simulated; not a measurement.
{"formula": "MgCd3O4", "space_group": "P-43m", "property": "point defect", "of": {"defect": "Cd vacancy"}, "method": {"name": "HSE06 supercell at one k-point, with the atoms held where r²SCAN left them after a search in PBEsol, and corrected for its size", "program": "VASP 6.6.1, with our DFT code for the band gap and the permittivities, and pydefect 0.10.1 for the correction"}, "notes": ["The remaining notes are on the crystal's structure and ground state.", "The gap of an oxide of Zn, Cd, In or tetravalent Sn in r²SCAN is often half the real one."], "caution": "Some of these results are doubtful; see the notes after them.", "structure": {"cell": {"a": 4.938}, "sites": [["Mg", "1a", 0, 0, 0], ["Cd", "3c", 0, 0.5, 0.5], ["O", "4e", 0.2315, 0.2315, 0.2315]], "relaxed_in": "r²SCAN", "starting_structure": "a calculated one from the Alexandria database"}, "values": {"stable_charges": null, "transition_levels": null}, "ground_state": {"method": "r²SCAN", "program": "our DFT code", "energy_above_hull_meV_per_atom": 110, "magnetic_order": "none"}, "notes_on_the_results": {"notes": ["Charges from +4 to −2 were calculated, in a supercell of 64 atoms whose images lie 9.9 Å apart. There, at one mean-value k-point, away from Γ, VASP relaxed 33 defect structures with PBEsol, and then, with r²SCAN, the best at each charge that the defect held. A relaxation stops, often at its first step in the second functional, once it is predicted to gain under 4 meV more in the first or 8 meV in the second, and that gain is counted. One that runs out of steps may have up to 50 meV left. The size correction (after Kumagai and Oba) uses a static permittivity of 9.4.", "VASP then ran HSE06 on eight of the defect's structures and on the perfect cell, with the atoms held. Those are the states that were stable in r²SCAN or might become so, and the hybrid hasn't tested any other charge. The valence-band top is the perfect cell's highest level, moved by r²SCAN's step from its k-point to the true top, and the gap of 1.8 eV is HSE06's by our DFT code.", "Its levels in HSE06 aren't settled, since not every run finished soundly.", "Counting from the valence-band top, the study from r²SCAN's energies, in the same gap, has (+3/+2) at 0.37 eV; (+2/+1) at 0.73 eV; (+1/−1) at 0.79 eV; (−1/−2) at 1.59 eV. Not all of that study's levels are settled.", "These further numbers aren't settled. By HSE06's own states, at +4, +3, +1, 0, −1 and −2, (+4/+3) lies 0.10 eV above the valence-band top, (+3/+1) lies 0.56 eV above the valence-band top, (+1/−1) lies 0.83 eV below the conduction-band bottom and (−1/−2) lies 0.39 eV below the conduction-band bottom.", "The remaining notes are on the crystal's structure and ground state.", "Another structure of this formula, one built by analogy with a form of CaCd₃O₄, in space group Cmmm, lies 49 meV per atom below the crystal."], "on_the_method": {"known_error": "This sort of defect wasn't checked systematically, but donors' levels deeper than 0.1 eV were 0.3 eV from measured ones on average, and anion vacancies' 0.5 eV."}}, "run_times": {"this_property": ["Our DFT code, r²SCAN single point (8 atoms, 5×5×5 k-mesh): 4 s on 4 vCPUs (AMD EPYC 9R45).", "Our DFT code, HSE06 single point (8 atoms, 128 k-points): 15 s on 16 vCPUs (AMD EPYC).", "Our DFT code, HSE06 single point with band energies (8 atoms, 128 k-points, bands at 1 k-point): 24 s on 16 vCPUs (AMD EPYC).", "Our DFT code, r²SCAN single point with band energies (8 atoms, 256 k-points, bands at 4 k-points): 8 s on 4 vCPUs (AMD EPYC).", "Our DFT code, r²SCAN DFPT Γ-point phonons, permittivity and Born charges with their ground state (8 atoms, 256 k-points, further k-points of its own for the field's response): 47 s on 16 vCPUs (AMD EPYC).", "pydefect, finite-size charge corrections, 45 runs: 2 to 4 s each on 4 vCPUs, summing to 1.7 min.", "Its runs, timed or not, include those on the perfect crystal, and the semilocal search for the defect's structures."]}}